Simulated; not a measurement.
{"formula": "ScSeS", "space_group": "P2_1", "property": "Seebeck coefficient against doping and temperature", "of": {"carriers": "electrons"}, "method": {"name": "Boltzmann equation at a constant relaxation time, on HSE06's bands with spin–orbit coupling, as our own script fitted them to its levels and r²SCAN's", "program": "The DFT code and BoltzTraP2 26.3.1", "known_error": "In our tests on five undoped semimetals at 300 K, it had the wrong sign in two, and missed the measured coefficients by 8 to 79 μV/K, while it gave another, Fe₂VAl, a false gap of about 1 eV. In later tests with the DFT code on ScAs and WSi₂, whose bands overlap by over 1 eV, it had the right signs, and missed their small coefficients by up to 7 μV/K. In our tests on 16 doped crystals with gaps under 1 eV in r²SCAN, it missed 66 measured coefficients by 20 μV/K in the median, and nine in ten by under 70."}, "notes": ["BoltzTraP2 interpolated the bands from 497 k-points that symmetry leaves distinct, and misses further points near the edges by about 439 meV.", "Each mass is that of one parabolic band with as many electrons and the same conductivity or Seebeck coefficient. Those are of the electrons alone, and count the undoped crystal's own among them. The Seebeck mass is null where no such band was found.", "While one sign of carrier conducts, the coefficient depends on how the relaxation time changes with energy, and not on its length. The second set of values has scattering in proportion to the density of states, which in doped crystals missed measurements by more, nearly always falling short, and sometimes had the wrong sign. Among undoped semimetals it had the measured sign in CoSi, NbP, NbAs, TaAs and ScAs, but on r²SCAN's bands not in Fe₂VAl.", "Doping only moves the Fermi level in the static crystal's bands, which is crude at 10²¹ per cm³. Phonon drag and polarons are left out, and whether the crystal can be so doped or so heated isn't calculated."], "caution": "Some of these results are doubtful; see the notes after them.", "structure": {"cell": {"a": 3.865, "b": 5.033, "c": 6.613, "beta": 103.1}, "sites": [["Sc", "2a", 0.2044, 0, 0.3141], ["Se", "2a", 0.423, 0.2972, 0.9784], ["S", "2a", 0.2063, 0.4998, 0.4304]], "relaxed_in": "r²SCAN", "starting_structure": "a calculated one from the Alexandria database"}, "values": {"seebeck_coefficient_microvolt_per_K": null}, "ground_state": {"method": "r²SCAN", "program": "dft", "energy_above_hull_meV_per_atom": 119, "magnetic_order": "none"}, "notes_on_the_results": {"notes": ["The fit to HSE06's levels misses by more than our check allows. The interpolation misses further points near the edges by about 439 meV and puts a band edge 173 meV beyond every calculated level, which is more than our check allows. So the figures are only a guide, and aren't counted as this crystal's values.", "The bands are r²SCAN's, corrected by a fit to HSE06's own levels at 105 k-points. Near the edges the fit misses a point that is left out of it by about 35 meV, on average.", "The bands have an overlap of 0.02 eV, against an overlap of 0.09 eV in r²SCAN with spin–orbit coupling. A narrow gap or an overlap can change much with the method, and these results with it.", "Within 0.3 eV of their bottom, the conduction bands have minima at a point near k = (0.24, 0.49, −0.58) (4 valleys, in one spin–orbit branch), at a point near k = (0.38, 0.47, 0.3) (4 valleys, in one spin–orbit branch), at a point near k = (0.31, 0.47, −0.5) (4 valleys, in one spin–orbit branch, 0.01 eV higher), at a point near k = (0.24, 0.49, 0.18) (4 valleys, in one spin–orbit branch, 0.01 eV higher) and further off at other points. Here k is in the reciprocal axes of the conventional cell. Near the valence band's top the fit misses one of HSE06's own levels by 60 meV. Near the conduction band's bottom the fit misses one of HSE06's own levels by 78 meV, so a valley there may be only the fit's, and the electrons' masses and coefficients may be well off. Valleys with a barrier of under 15 meV between them count as one. Where the coupling parts the spins, a valley that is named for a point may lie beside it.", "If the real crystal has a gap, even HSE06 may leave it too narrow or closed, since the structure was relaxed without one, which can move the bonds that set it.", "The undoped crystal's own electrons and holes change the coefficient by 10 μV/K or more up to 10¹⁹ per cm³ at 300 K, up to 10²⁰ at 600 K and up to 10²⁰ at 900 K, and the second set's often at heavier doping and lower temperature too. Those values, of which some even have their sign reversed, hang on the overlap, and on giving electrons and holes the same relaxation time.", "The undoped values hang on the overlap, and the coefficient above all on the assumption that electrons and holes have the same relaxation time. At 600 and 900 K the two sets disagree even in its sign, so the bands alone don't settle it.", "The values without an axis are for grains of all orientations side by side. In so low a symmetry the axes are the conductivity's principal ones, which are found anew at each doping and temperature. It can conduct under 5% as well along the second and along the third as it does at best, so the coefficient there is of little use, and a few carriers of the other sign can set it.", "The highest power factor is sought among the dopings of 10¹⁷ to 10²¹ per cm³ that give the coefficient the carriers' own sign, and leave the Fermi level within 0.5 eV of the overlap. At 300 K its coefficient is under 100 μV/K in size, so the carriers' own conduction of heat would leave a poor thermoelectric.", "The remaining notes are on the crystal's structure and ground state.", "The ground state's bands, in r²SCAN, touch or overlap only slightly, and that functional can close a real gap."]}, "run_times": {"this_property": ["r²SCAN+SOC single point with band energies, 7 runs (6 atoms, 420 k-points): from 25 s (bands at 103 k-points) to 74 s (bands at 126 k-points) on 16 vCPUs (Intel Xeon), summing to 5.1 min.", "Gaussian-process model of a hybrid's correction to the bands, 5 runs: 1 to 2 s each on 4 vCPUs (AMD EPYC), summing to 8 s.", "HSE06+SOC single point with band energies, 4 runs (6 atoms, 40 k-points, light settings): from 77 s (bands at 20 k-points) to 2.3 min (bands at 28 k-points) on 16 vCPUs (Intel Xeon), summing to 7.0 min.", "BoltzTraP2, band interpolation and Boltzmann transport (6 atoms, 8 bands, 497 irreducible k-points): 9 s on 4 vCPUs (AMD EPYC).", "BoltzTraP2, band interpolation and search for valleys (6 atoms, 8 bands, 497 irreducible k-points): 7 s on 4 vCPUs (AMD EPYC).", "Together these used 3.3 vCPU-hours."]}}